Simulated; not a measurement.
{"material": "amorphous Si₀.₉Ta₀.₁O₁.₂₅N₀.₅₃ on 4H-SiC", "family": "amorphous insulators on GaN and silicon carbide", "design": {"channel": "4H-SiC", "host": "Si", "guest": "Ta", "share": 0.1, "nitrogen": 0.3}, "what": "one periodic stack of amorphous Si₀.₉Ta₀.₁O₁.₂₅N₀.₅₃ and 4H-SiC(0001), with two interfaces", "formula": "Ta4C120H24N24O58Si156", "method": "Quenched from the melt with the learned potential PET-MAD, and partly relaxed in r²SCAN with the channel's inner planes held. The barriers use this stack's line-up, HSE06 edges for the channel, and dielectric-dependent PBE0 edges for the vibrating glass. The channel is two mirrored halves, whose backs are capped with hydrogen and face each other across a gap.", "check_against_measurements": {"summary": "Barriers for holes were compared with 18 photoemission values from three groups, mostly of simple oxides on GaN. A change of insulator within one group's values was 0.63 eV off, against 1.03 eV for predicting no change, but among the metal oxides alone it was hardly better than predicting no change. Barriers for electrons failed the same check (1.6 eV off, no better than no change), and oxynitrides, the interface's own dipole and the other properties are unchecked.", "properties": {"barrier for holes": {"bar": "missed, with an error in a change of 0.63 eV, where 0.5 was allowed and predicting no change gives 1.03", "least_change_taken_as_resolved": "0.65 eV"}}, "failed": {"barrier for electrons": "an error in a change of 1.63 eV, against a bar of 0.50 and 1.60 for predicting no change"}}, "known_limit": "Against 12 measured cases on GaN and SiC, ten of this method's conduction edges were within about 0.8 eV, as often high as low. MgO's was about 3 eV too low, and that of an oxide of Al and Ti 1.5 eV too high. So a change in the barrier for electrons between insulators was no better than predicting none.", "caveats": ["By our own rule, a cell is partly crystallised if its cations' strongest Bragg peak is over half a perfect crystal's. Glassy ones have 0.15 to 0.4 of it, and some lie between.", "The hybrid's gaps of these glasses can miss those of real films by about 2 eV either way. Silica's is 9.9 eV against a measured 8.9 (Afanas'ev and Stesmans, 2000), and MgO's barriers on GaN are 2.3 eV for holes and 0.1 for electrons, against a measured 1.2 and 2.8 (Supardan and colleagues, 2019)."], "against_photoemission": "This very pair wasn't compared. In the check's SiO₂ on 4H-SiC, the insulator's conduction edge over the channel's valence edge is 0.13 eV above one group's measured value, and the barrier for holes is 0.88 eV above one group's measured value. Nitrogen moves the valence edge, and this design may miss by another amount.", "quench_ps": 13.8, "partly_crystallised": false, "strongest_bragg_peak_of_the_cations": 0.322, "barriers_ev": {"electrons": 2.994, "holes": 0.387}, "r2scan_gap_at_one_k_point_ev": 0.09, "largest_force_left_ev_angstrom": 0.042, "structure_from_learned_potential": {"lattice_angstrom": [[9.228, 5.328, 0.0], [-9.228, 5.328, 0.0], [0.0, 0.0, 45.705]], "sites_fractional": [["Si", 0.995, 0.5001, 0.6], ["Si", 0.1656, 0.8317, 0.593], ["Si", 0.0019, 0.0058, 0.6006], ["Si", 0.1694, 0.3345, 0.5999], ["Si", 0.3379, 0.6741, 0.6006], ["Si", 0.3339, 0.1694, 0.5984], ["Si", 0.4993, 0.4982, 0.5978], ["Si", 0.6705, 0.8289, 0.6006], ["Si", 0.5067, 0.0054, 0.6014], ["Si", 0.6689, 0.3299, 0.6], ["Si", 0.8248, 0.6599, 0.6011], ["Si", 0.8276, 0.155, 0.6], ["C", 0.1666, 0.6651, 0.5861], ["C", 0.3346, 0.9999, 0.5875], ["C", 0.1672, 0.1675, 0.5851], ["C", 0.3329, 0.5039, 0.5859], ["C", 0.5047, 0.8375, 0.5869], ["C", 0.5021, 0.3316, 0.585], ["C", 0.6655, 0.6645, 0.5854], ["C", 0.8349, 0.9955, 0.585], ["C", 0.6678, 0.166, 0.5851], ["C", 0.8311, 0.4995, 0.5854], ["C", 0.9976, 0.8326, 0.5881], ["C", 0.9981, 0.3309, 0.5884], ["Si", 0.1666, 0.6658, 0.5439], ["Si", 0.3346, 0.0005, 0.5442], ["Si", 0.1664, 0.1672, 0.5442], ["Si", 0.3333, 0.5011, 0.5446], ["Si", 0.5018, 0.8345, 0.5452], ["Si", 0.5008, 0.3334, 0.5442], ["Si", 0.6664, 0.6663, 0.5444], ["Si", 0.8335, 0.9993, 0.5444], ["Si", 0.6671, 0.1665, 0.5445], ["Si", 0.832, 0.4994, 0.5445], ["Si", 0.9986, 0.833, 0.5445], ["Si", 0.9991, 0.3324, 0.5454], ["C", 0.1667, 0.5, 0.5308], ["C", 0.3333, 0.8333, 0.5308], ["C", 0.1667, 1.0, 0.5308], ["C", 0.3333, 0.3333, 0.5308], ["C", 0.5, 0.6667, 0.5308], ["C", 0.5, 0.1667, 0.5308], ["C", 0.6667, 0.5, 0.5308], ["C", 0.8333, 0.8333, 0.5308], ["C", 0.6667, 1.0, 0.5308], ["C", 0.8333, 0.3333, 0.5308], ["C", 0.0, 0.6667, 0.5308], ["C", 0.0, 0.1667, 0.5308], ["Si", 0.1667, 0.5, 0.4894], ["Si", 0.3333, 0.8333, 0.4894], ["Si", 0.1667, 1.0, 0.4894], ["Si", 0.3333, 0.3333, 0.4894], ["Si", 0.5, 0.6667, 0.4894], ["Si", 0.5, 0.1667, 0.4894], ["Si", 0.6667, 0.5, 0.4894], ["Si", 0.8333, 0.8333, 0.4894], ["Si", 0.6667, 1.0, 0.4894], ["Si", 0.8333, 0.3333, 0.4894], ["Si", 0.0, 0.6667, 0.4894], ["Si", 0.0, 0.1667, 0.4894], ["C", 0.1667, 0.6667, 0.4756], ["C", 0.3333, 0.0, 0.4756], ["C", 0.1667, 0.1667, 0.4756], ["C", 0.3333, 0.5, 0.4756], ["C", 0.5, 0.8333, 0.4756], ["C", 0.5, 0.3333, 0.4756], ["C", 0.6667, 0.6667, 0.4756], ["C", 0.8333, 0.0, 0.4756], ["C", 0.6667, 0.1667, 0.4756], ["C", 0.8333, 0.5, 0.4756], ["C", 0.0, 0.8333, 0.4756], ["C", 0.0, 0.3333, 0.4756], ["Si", 0.1667, 0.6667, 0.4343], ["Si", 0.3333, 0.0, 0.4343], ["Si", 0.1667, 0.1667, 0.4343], ["Si", 0.3333, 0.5, 0.4343], ["Si", 0.5, 0.8333, 0.4343], ["Si", 0.5, 0.3333, 0.4343], ["Si", 0.6667, 0.6667, 0.4343], ["Si", 0.8333, 0.0, 0.4343], ["Si", 0.6667, 0.1667, 0.4343], ["Si", 0.8333, 0.5, 0.4343], ["Si", 0.0, 0.8333, 0.4343], ["Si", 0.0, 0.3333, 0.4343], ["C", 1.0, 0.5, 0.4207], ["C", 0.1667, 0.8333, 0.4207], ["C", 0.0, 0.0, 0.4207], ["C", 0.1667, 0.3333, 0.4207], ["C", 0.3333, 0.6667, 0.4207], ["C", 0.3333, 0.1667, 0.4207], ["C", 0.5, 0.5, 0.4207], ["C", 0.6667, 0.8333, 0.4207], ["C", 0.5, 1.0, 0.4207], ["C", 0.6667, 0.3333, 0.4207], ["C", 0.8333, 0.6667, 0.4207], ["C", 0.8333, 0.1667, 0.4207], ["Si", 1.0, 0.5, 0.3792], ["Si", 0.1667, 0.8333, 0.3792], ["Si", 0.0, 0.0, 0.3792], ["Si", 0.1667, 0.3333, 0.3792], ["Si", 0.3333, 0.6667, 0.3792], ["Si", 0.3333, 0.1667, 0.3792], ["Si", 0.5, 0.5, 0.3792], ["Si", 0.6667, 0.8333, 0.3792], ["Si", 0.5, 1.0, 0.3792], ["Si", 0.6667, 0.3333, 0.3792], ["Si", 0.8333, 0.6667, 0.3792], ["Si", 0.8333, 0.1667, 0.3792], ["C", 0.1667, 0.6667, 0.3654], ["C", 0.3333, 0.0, 0.3654], ["C", 0.1667, 0.1667, 0.3654], ["C", 0.3333, 0.5, 0.3654], ["C", 0.5, 0.8333, 0.3654], ["C", 0.5, 0.3333, 0.3654], ["C", 0.6667, 0.6667, 0.3654], ["C", 0.8333, 0.0, 0.3654], ["C", 0.6667, 0.1667, 0.3654], ["C", 0.8333, 0.5, 0.3654], ["C", 0.0, 0.8333, 0.3654], ["C", 0.0, 0.3333, 0.3654], ["H", 0.1667, 0.6667, 0.342], ["H", 0.3333, 0.0, 0.342], ["H", 0.1667, 0.1667, 0.342], ["H", 0.3333, 0.5, 0.342], ["H", 0.5, 0.8333, 0.342], ["H", 0.5, 0.3333, 0.342], ["H", 0.6667, 0.6667, 0.342], ["H", 0.8333, 0.0, 0.342], ["H", 0.6667, 0.1667, 0.342], ["H", 0.8333, 0.5, 0.342], ["H", 0.0, 0.8333, 0.342], ["H", 0.0, 0.3333, 0.342], ["Si", 0.0031, 0.5046, 0.0007], ["Si", 0.1656, 0.8418, 0.997], ["Si", 0.9967, 0.9948, 0.0009], ["Si", 0.1708, 0.3402, 0.0007], ["Si", 0.3296, 0.6683, 0.001], ["Si", 0.3271, 0.173, 0.9987], ["Si", 0.5104, 0.5194, 0.997], ["Si", 0.6684, 0.8371, 0.0034], ["Si", 0.4938, 0.9922, 0.9981], ["Si", 0.6718, 0.3401, 0.9983], ["Si", 0.8397, 0.6661, 0.0021], ["Si", 0.8357, 0.1703, 0.0073], ["C", 0.1656, 0.6734, 0.0138], ["C", 0.3348, 0.0063, 0.0116], ["C", 0.1616, 0.1679, 0.0139], ["C", 0.3386, 0.5053, 0.0138], ["C", 0.4983, 0.8339, 0.0146], ["C", 0.5023, 0.3413, 0.0099], ["C", 0.6733, 0.6719, 0.0147], ["C", 0.8356, 0.0045, 0.015], ["C", 0.6638, 0.1658, 0.0108], ["C", 0.8341, 0.4976, 0.0151], ["C", 0.0027, 0.8351, 0.0151], ["C", 0.0027, 0.3375, 0.0144], ["Si", 0.1661, 0.6687, 0.0549], ["Si", 0.3329, 0.0005, 0.054], ["Si", 0.166, 0.1666, 0.0551], ["Si", 0.3353, 0.501, 0.055], ["Si", 0.4985, 0.8329, 0.0555], ["Si", 0.5006, 0.3357, 0.0537], ["Si", 0.667, 0.6665, 0.0555], ["Si", 0.8343, 0.0005, 0.0565], ["Si", 0.665, 0.1664, 0.0551], ["Si", 0.8336, 0.4999, 0.0556], ["Si", 0.0014, 0.8335, 0.0555], ["Si", 0.0011, 0.3345, 0.0562], ["C", 0.1667, 0.5, 0.0687], ["C", 0.3333, 0.8333, 0.0687], ["C", 0.1667, 1.0, 0.0687], ["C", 0.3333, 0.3333, 0.0687], ["C", 0.5, 0.6667, 0.0687], ["C", 0.5, 0.1667, 0.0687], ["C", 0.6667, 0.5, 0.0687], ["C", 0.8333, 0.8333, 0.0687], ["C", 0.6667, 1.0, 0.0687], ["C", 0.8333, 0.3333, 0.0687], ["C", 0.0, 0.6667, 0.0687], ["C", 0.0, 0.1667, 0.0687], ["Si", 0.1667, 0.5, 0.1102], ["Si", 0.3333, 0.8333, 0.1102], ["Si", 0.1667, 1.0, 0.1102], ["Si", 0.3333, 0.3333, 0.1102], ["Si", 0.5, 0.6667, 0.1102], ["Si", 0.5, 0.1667, 0.1102], ["Si", 0.6667, 0.5, 0.1102], ["Si", 0.8333, 0.8333, 0.1102], ["Si", 0.6667, 1.0, 0.1102], ["Si", 0.8333, 0.3333, 0.1102], ["Si", 0.0, 0.6667, 0.1102], ["Si", 0.0, 0.1667, 0.1102], ["C", 0.1667, 0.6667, 0.124], ["C", 0.3333, 0.0, 0.124], ["C", 0.1667, 0.1667, 0.124], ["C", 0.3333, 0.5, 0.124], ["C", 0.5, 0.8333, 0.124], ["C", 0.5, 0.3333, 0.124], ["C", 0.6667, 0.6667, 0.124], ["C", 0.8333, 0.0, 0.124], ["C", 0.6667, 0.1667, 0.124], ["C", 0.8333, 0.5, 0.124], ["C", 0.0, 0.8333, 0.124], ["C", 0.0, 0.3333, 0.124], ["Si", 0.1667, 0.6667, 0.1653], ["Si", 0.3333, 0.0, 0.1653], ["Si", 0.1667, 0.1667, 0.1653], ["Si", 0.3333, 0.5, 0.1653], ["Si", 0.5, 0.8333, 0.1653], ["Si", 0.5, 0.3333, 0.1653], ["Si", 0.6667, 0.6667, 0.1653], ["Si", 0.8333, 0.0, 0.1653], ["Si", 0.6667, 0.1667, 0.1653], ["Si", 0.8333, 0.5, 0.1653], ["Si", 0.0, 0.8333, 0.1653], ["Si", 0.0, 0.3333, 0.1653], ["C", 1.0, 0.5, 0.1789], ["C", 0.1667, 0.8333, 0.1789], ["C", 0.0, 0.0, 0.1789], ["C", 0.1667, 0.3333, 0.1789], ["C", 0.3333, 0.6667, 0.1789], ["C", 0.3333, 0.1667, 0.1789], ["C", 0.5, 0.5, 0.1789], ["C", 0.6667, 0.8333, 0.1789], ["C", 0.5, 1.0, 0.1789], ["C", 0.6667, 0.3333, 0.1789], ["C", 0.8333, 0.6667, 0.1789], ["C", 0.8333, 0.1667, 0.1789], ["Si", 1.0, 0.5, 0.2204], ["Si", 0.1667, 0.8333, 0.2204], ["Si", 0.0, 0.0, 0.2204], ["Si", 0.1667, 0.3333, 0.2204], ["Si", 0.3333, 0.6667, 0.2204], ["Si", 0.3333, 0.1667, 0.2204], ["Si", 0.5, 0.5, 0.2204], ["Si", 0.6667, 0.8333, 0.2204], ["Si", 0.5, 1.0, 0.2204], ["Si", 0.6667, 0.3333, 0.2204], ["Si", 0.8333, 0.6667, 0.2204], ["Si", 0.8333, 0.1667, 0.2204], ["C", 0.1667, 0.6667, 0.2342], ["C", 0.3333, 0.0, 0.2342], ["C", 0.1667, 0.1667, 0.2342], ["C", 0.3333, 0.5, 0.2342], ["C", 0.5, 0.8333, 0.2342], ["C", 0.5, 0.3333, 0.2342], ["C", 0.6667, 0.6667, 0.2342], ["C", 0.8333, 0.0, 0.2342], ["C", 0.6667, 0.1667, 0.2342], ["C", 0.8333, 0.5, 0.2342], ["C", 0.0, 0.8333, 0.2342], ["C", 0.0, 0.3333, 0.2342], ["H", 0.1667, 0.6667, 0.2576], ["H", 0.3333, 0.0, 0.2576], ["H", 0.1667, 0.1667, 0.2576], ["H", 0.3333, 0.5, 0.2576], ["H", 0.5, 0.8333, 0.2576], ["H", 0.5, 0.3333, 0.2576], ["H", 0.6667, 0.6667, 0.2576], ["H", 0.8333, 0.0, 0.2576], ["H", 0.6667, 0.1667, 0.2576], ["H", 0.8333, 0.5, 0.2576], ["H", 0.0, 0.8333, 0.2576], ["H", 0.0, 0.3333, 0.2576], ["Si", 0.7936, 0.1905, 0.8638], ["N", 0.6354, 0.6099, 0.6925], ["N", 0.8442, 0.4946, 0.6865], ["Si", 0.3801, 0.8531, 0.7773], ["Si", 0.2224, 0.2597, 0.9431], ["Si", 0.3842, 0.6572, 0.8245], ["O", 0.6786, 0.8509, 0.9685], ["O", 0.3845, 0.4725, 0.7286], ["O", 0.771, 0.2114, 0.7782], ["N", 0.5691, 0.4024, 0.7353], ["Ta", 0.3112, 0.1114, 0.8059], ["N", 0.3675, 0.7075, 0.8619], ["O", 0.4307, 0.262, 0.7815], ["O", 0.5446, 0.6963, 0.8117], ["O", 0.4766, 0.9573, 0.9623], ["N", 0.1481, 0.8618, 0.96], ["O", 0.353, 0.3324, 0.9194], ["Ta", 0.8701, 0.5697, 0.7844], ["O", 0.2678, 0.7543, 0.6882], ["N", 0.3134, 0.8202, 0.9123], ["Si", 0.2122, 0.7269, 0.7215], ["Si", 0.3278, 0.2113, 0.8949], ["O", 0.0129, 0.0231, 0.636], ["Si", 0.2157, 0.3503, 0.8037], ["N", 0.7918, 0.7771, 0.9239], ["O", 0.5409, 0.8581, 0.6784], ["Si", 0.9499, 0.8154, 0.9467], ["Si", 0.0348, 0.1392, 0.8904], ["O", 0.0829, 0.564, 0.7258], ["N", 0.8404, 0.5541, 0.7418], ["Si", 0.6939, 0.5781, 0.7281], ["N", 0.7577, 0.0261, 0.7358], ["O", 0.9231, 0.4453, 0.8056], ["Si", 0.6822, 0.7081, 0.7908], ["N", 0.5293, 0.0256, 0.6387], ["Si", 0.6529, 0.9708, 0.6529], ["O", 0.9637, 0.9544, 0.9661], ["O", 0.6789, 0.8088, 0.8709], ["O", 0.9445, 0.1269, 0.687], ["O", 0.738, 0.3111, 0.8625], ["O", 0.1945, 0.2012, 0.8757], ["Si", 0.3989, 0.3531, 0.7516], ["Si", 0.9516, 0.6482, 0.8909], ["O", 0.3673, 0.5785, 0.6794], ["O", 0.0375, 0.7989, 0.9134], ["O", 0.9236, 0.2019, 0.8845], ["O", 0.9449, 0.9361, 0.7324], ["Si", 0.7991, 0.8954, 0.75], ["O", 0.111, 0.9658, 0.8234], ["N", 0.7192, 0.5787, 0.8016], ["O", 0.3216, 0.962, 0.7831], ["N", 0.6127, 0.0574, 0.8737], ["O", 0.1613, 0.8455, 0.7268], ["Si", 0.6359, 0.73, 0.9429], ["Si", 0.6606, 0.0819, 0.7571], ["O", 0.5192, 0.2037, 0.6871], ["Si", 0.8317, 0.4989, 0.6517], ["O", 0.3275, 0.7427, 0.8047], ["O", 0.3082, 0.3993, 0.7745], ["N", 0.331, 0.1837, 0.732], ["Si", 0.6057, 0.1826, 0.6605], ["Si", 0.8979, 0.2825, 0.802], ["O", 0.1344, 0.0459, 0.6874], ["O", 0.9817, 0.5206, 0.6348], ["O", 0.1301, 0.0437, 0.7724], ["Si", 0.9105, 0.4775, 0.7168], ["O", 0.8633, 0.8528, 0.6787], ["Si", 0.5622, 0.1875, 0.8619], ["N", 0.675, 0.8221, 0.6383], ["Si", 0.4472, 0.5059, 0.6963], ["Si", 0.01, 0.9155, 0.7945], ["O", 0.5422, 0.5728, 0.9617], ["Si", 0.3813, 0.728, 0.6699], ["Si", 0.83, 0.1489, 0.7065], ["O", 0.8391, 0.1796, 0.831], ["O", 0.0844, 0.6497, 0.8743], ["Ta", 0.5373, 0.8513, 0.8823], ["N", 0.0044, 0.4933, 0.9628], ["O", 0.5696, 0.1368, 0.738], ["O", 0.7079, 0.3622, 0.9627], ["O", 0.5564, 0.9446, 0.7775], ["N", 0.5323, 0.7817, 0.9225], ["N", 0.1779, 0.3641, 0.9637], ["N", 0.8354, 0.8898, 0.7888], ["Si", 0.2276, 0.6511, 0.889], ["O", 0.0471, 0.2871, 0.7947], ["O", 0.0108, 0.7644, 0.7864], ["Si", 0.7297, 0.719, 0.6619], ["O", 0.2662, 0.4885, 0.8255], ["O", 0.2897, 0.1821, 0.9644], ["O", 0.3327, 0.7015, 0.6354], ["O", 0.0724, 0.1549, 0.9253], ["N", 0.8011, 0.6376, 0.6384], ["O", 0.4813, 0.4781, 0.6331], ["Si", 0.8576, 0.5029, 0.9497], ["Si", 0.3421, 0.3321, 0.647], ["N", 0.18, 0.5142, 0.9113], ["N", 0.3099, 0.6626, 0.9639], ["O", 0.1955, 0.331, 0.6353], ["O", 0.3388, 0.187, 0.634], ["O", 0.4838, 0.253, 0.8821], ["N", 0.6887, 0.3318, 0.6379], ["O", 0.8779, 0.3061, 0.7203], ["O", 0.2461, 0.2388, 0.8211], ["O", 0.3711, 0.3452, 0.6809], ["O", 0.3324, 0.7651, 0.7467], ["Si", 0.817, 0.8107, 0.8868], ["O", 0.7054, 0.12, 0.6801], ["Si", 0.9882, 0.0153, 0.6714], ["Si", 0.2146, 0.8971, 0.9252], ["Si", 0.4088, 0.8067, 0.942], ["O", 0.8502, 0.6897, 0.8722], ["O", 0.8641, 0.5181, 0.9143], ["O", 0.4594, 0.1291, 0.8337], ["Ta", 0.1488, 0.0106, 0.7283], ["Si", 0.1641, 0.5067, 0.9469], ["N", 0.6785, 0.7068, 0.7514], ["Si", 0.506, 0.2314, 0.7219], ["N", 0.859, 0.6529, 0.9653], ["O", 0.2725, 0.0537, 0.9109], ["O", 0.948, 0.9712, 0.8812], ["O", 0.8027, 0.1087, 0.6342]]}, "structure_after_r2scan": {"lattice_angstrom": [[9.228, 5.328, 0.0], [-9.228, 5.328, 0.0], [0.0, 0.0, 45.705]], "sites_fractional": [["Si", 0.9929, 0.499, 0.6001], ["Si", 0.1637, 0.8303, 0.5934], ["Si", 0.9996, 0.0037, 0.6008], ["Si", 0.1672, 0.3326, 0.5998], ["Si", 0.3355, 0.6719, 0.6005], ["Si", 0.3316, 0.1676, 0.5982], ["Si", 0.4969, 0.4959, 0.5978], ["Si", 0.6679, 0.827, 0.6006], ["Si", 0.504, 0.0034, 0.6012], ["Si", 0.667, 0.3279, 0.6], ["Si", 0.8224, 0.6577, 0.6012], ["Si", 0.825, 0.1528, 0.6001], ["C", 0.1647, 0.6638, 0.586], ["C", 0.3326, 0.9986, 0.587], ["C", 0.1648, 0.1655, 0.5851], ["C", 0.3311, 0.5024, 0.5858], ["C", 0.5023, 0.8355, 0.5868], ["C", 0.5005, 0.3302, 0.5849], ["C", 0.6632, 0.6625, 0.5854], ["C", 0.8333, 0.994, 0.585], ["C", 0.6659, 0.1642, 0.585], ["C", 0.8294, 0.4978, 0.5852], ["C", 0.9956, 0.8308, 0.5882], ["C", 0.9961, 0.3296, 0.5886], ["Si", 0.1663, 0.6656, 0.5441], ["Si", 0.3341, 0.0002, 0.5442], ["Si", 0.1658, 0.1668, 0.5444], ["Si", 0.3331, 0.501, 0.5447], ["Si", 0.5015, 0.8342, 0.5453], ["Si", 0.5007, 0.3331, 0.5443], ["Si", 0.666, 0.6659, 0.5446], ["Si", 0.8333, 0.999, 0.5446], ["Si", 0.6668, 0.1661, 0.5446], ["Si", 0.8315, 0.499, 0.5446], ["Si", 0.9984, 0.8327, 0.5446], ["Si", 0.9986, 0.332, 0.5456], ["C", 0.1667, 0.5, 0.5308], ["C", 0.3333, 0.8333, 0.5308], ["C", 0.1667, 1.0, 0.5308], ["C", 0.3333, 0.3333, 0.5308], ["C", 0.5, 0.6667, 0.5308], ["C", 0.5, 0.1667, 0.5308], ["C", 0.6667, 0.5, 0.5308], ["C", 0.8333, 0.8333, 0.5308], ["C", 0.6667, 1.0, 0.5308], ["C", 0.8333, 0.3333, 0.5308], ["C", 0.0, 0.6667, 0.5308], ["C", 0.0, 0.1667, 0.5308], ["Si", 0.1667, 0.5, 0.4894], ["Si", 0.3333, 0.8333, 0.4894], ["Si", 0.1667, 1.0, 0.4894], ["Si", 0.3333, 0.3333, 0.4894], ["Si", 0.5, 0.6667, 0.4894], ["Si", 0.5, 0.1667, 0.4894], ["Si", 0.6667, 0.5, 0.4894], ["Si", 0.8333, 0.8333, 0.4894], ["Si", 0.6667, 1.0, 0.4894], ["Si", 0.8333, 0.3333, 0.4894], ["Si", 0.0, 0.6667, 0.4894], ["Si", 0.0, 0.1667, 0.4894], ["C", 0.1667, 0.6667, 0.4756], ["C", 0.3333, 0.0, 0.4756], ["C", 0.1667, 0.1667, 0.4756], ["C", 0.3333, 0.5, 0.4756], ["C", 0.5, 0.8333, 0.4756], ["C", 0.5, 0.3333, 0.4756], ["C", 0.6667, 0.6667, 0.4756], ["C", 0.8333, 0.0, 0.4756], ["C", 0.6667, 0.1667, 0.4756], ["C", 0.8333, 0.5, 0.4756], ["C", 0.0, 0.8333, 0.4756], ["C", 0.0, 0.3333, 0.4756], ["Si", 0.1667, 0.6667, 0.4343], ["Si", 0.3333, 0.0, 0.4343], ["Si", 0.1667, 0.1667, 0.4343], ["Si", 0.3333, 0.5, 0.4343], ["Si", 0.5, 0.8333, 0.4343], ["Si", 0.5, 0.3333, 0.4343], ["Si", 0.6667, 0.6667, 0.4343], ["Si", 0.8333, 0.0, 0.4343], ["Si", 0.6667, 0.1667, 0.4343], ["Si", 0.8333, 0.5, 0.4343], ["Si", 0.0, 0.8333, 0.4343], ["Si", 0.0, 0.3333, 0.4343], ["C", 1.0, 0.5, 0.4207], ["C", 0.1667, 0.8333, 0.4207], ["C", 0.0, 0.0, 0.4207], ["C", 0.1667, 0.3333, 0.4207], ["C", 0.3333, 0.6667, 0.4207], ["C", 0.3333, 0.1667, 0.4207], ["C", 0.5, 0.5, 0.4207], ["C", 0.6667, 0.8333, 0.4207], ["C", 0.5, 1.0, 0.4207], ["C", 0.6667, 0.3333, 0.4207], ["C", 0.8333, 0.6667, 0.4207], ["C", 0.8333, 0.1667, 0.4207], ["Si", 1.0, 0.5, 0.3792], ["Si", 0.1667, 0.8333, 0.3792], ["Si", 0.0, 0.0, 0.3792], ["Si", 0.1667, 0.3333, 0.3792], ["Si", 0.3333, 0.6667, 0.3792], ["Si", 0.3333, 0.1667, 0.3792], ["Si", 0.5, 0.5, 0.3792], ["Si", 0.6667, 0.8333, 0.3792], ["Si", 0.5, 1.0, 0.3792], ["Si", 0.6667, 0.3333, 0.3792], ["Si", 0.8333, 0.6667, 0.3792], ["Si", 0.8333, 0.1667, 0.3792], ["C", 0.1667, 0.6667, 0.3654], ["C", 0.3333, 0.0, 0.3654], ["C", 0.1667, 0.1667, 0.3654], ["C", 0.3333, 0.5, 0.3654], ["C", 0.5, 0.8333, 0.3654], ["C", 0.5, 0.3333, 0.3654], ["C", 0.6667, 0.6667, 0.3654], ["C", 0.8333, 0.0, 0.3654], ["C", 0.6667, 0.1667, 0.3654], ["C", 0.8333, 0.5, 0.3654], ["C", 0.0, 0.8333, 0.3654], ["C", 0.0, 0.3333, 0.3654], ["H", 0.1667, 0.6667, 0.342], ["H", 0.3333, 0.0, 0.342], ["H", 0.1667, 0.1667, 0.342], ["H", 0.3333, 0.5, 0.342], ["H", 0.5, 0.8333, 0.342], ["H", 0.5, 0.3333, 0.342], ["H", 0.6667, 0.6667, 0.342], ["H", 0.8333, 0.0, 0.342], ["H", 0.6667, 0.1667, 0.342], ["H", 0.8333, 0.5, 0.342], ["H", 0.0, 0.8333, 0.342], ["H", 0.0, 0.3333, 0.342], ["Si", 0.003, 0.5017, 0.0005], ["Si", 0.1654, 0.8393, 0.997], ["Si", 0.9962, 0.9925, 0.0005], ["Si", 0.171, 0.3377, 0.0004], ["Si", 0.3295, 0.6661, 0.0006], ["Si", 0.3271, 0.1706, 0.9984], ["Si", 0.5103, 0.517, 0.9969], ["Si", 0.6684, 0.8355, 0.003], ["Si", 0.4941, 0.9904, 0.9977], ["Si", 0.6714, 0.3377, 0.9981], ["Si", 0.8392, 0.6638, 0.0018], ["Si", 0.8362, 0.1687, 0.006], ["C", 0.1658, 0.6712, 0.0137], ["C", 0.3352, 0.0047, 0.0114], ["C", 0.1617, 0.1657, 0.0138], ["C", 0.3384, 0.5034, 0.0137], ["C", 0.4985, 0.8322, 0.0144], ["C", 0.502, 0.3392, 0.0099], ["C", 0.6731, 0.6702, 0.0146], ["C", 0.8354, 0.0023, 0.0149], ["C", 0.6631, 0.164, 0.0109], ["C", 0.8338, 0.4956, 0.0151], ["C", 0.0023, 0.8331, 0.015], ["C", 0.0036, 0.336, 0.0145], ["Si", 0.1659, 0.6682, 0.0547], ["Si", 0.3331, 0.0002, 0.0538], ["Si", 0.1656, 0.1661, 0.0549], ["Si", 0.3352, 0.5007, 0.0548], ["Si", 0.4985, 0.8325, 0.0553], ["Si", 0.5005, 0.3353, 0.0535], ["Si", 0.6671, 0.6663, 0.0553], ["Si", 0.8344, 0.0006, 0.0562], ["Si", 0.6652, 0.1659, 0.0548], ["Si", 0.8336, 0.4995, 0.0555], ["Si", 0.0012, 0.8332, 0.0554], ["Si", 0.0009, 0.3338, 0.0559], ["C", 0.1667, 0.5, 0.0687], ["C", 0.3333, 0.8333, 0.0687], ["C", 0.1667, 1.0, 0.0687], ["C", 0.3333, 0.3333, 0.0687], ["C", 0.5, 0.6667, 0.0687], ["C", 0.5, 0.1667, 0.0687], ["C", 0.6667, 0.5, 0.0687], ["C", 0.8333, 0.8333, 0.0687], ["C", 0.6667, 1.0, 0.0687], ["C", 0.8333, 0.3333, 0.0687], ["C", 0.0, 0.6667, 0.0687], ["C", 0.0, 0.1667, 0.0687], ["Si", 0.1667, 0.5, 0.1102], ["Si", 0.3333, 0.8333, 0.1102], ["Si", 0.1667, 1.0, 0.1102], ["Si", 0.3333, 0.3333, 0.1102], ["Si", 0.5, 0.6667, 0.1102], ["Si", 0.5, 0.1667, 0.1102], ["Si", 0.6667, 0.5, 0.1102], ["Si", 0.8333, 0.8333, 0.1102], ["Si", 0.6667, 1.0, 0.1102], ["Si", 0.8333, 0.3333, 0.1102], ["Si", 0.0, 0.6667, 0.1102], ["Si", 0.0, 0.1667, 0.1102], ["C", 0.1667, 0.6667, 0.124], ["C", 0.3333, 0.0, 0.124], ["C", 0.1667, 0.1667, 0.124], ["C", 0.3333, 0.5, 0.124], ["C", 0.5, 0.8333, 0.124], ["C", 0.5, 0.3333, 0.124], ["C", 0.6667, 0.6667, 0.124], ["C", 0.8333, 0.0, 0.124], ["C", 0.6667, 0.1667, 0.124], ["C", 0.8333, 0.5, 0.124], ["C", 0.0, 0.8333, 0.124], ["C", 0.0, 0.3333, 0.124], ["Si", 0.1667, 0.6667, 0.1653], ["Si", 0.3333, 0.0, 0.1653], ["Si", 0.1667, 0.1667, 0.1653], ["Si", 0.3333, 0.5, 0.1653], ["Si", 0.5, 0.8333, 0.1653], ["Si", 0.5, 0.3333, 0.1653], ["Si", 0.6667, 0.6667, 0.1653], ["Si", 0.8333, 0.0, 0.1653], ["Si", 0.6667, 0.1667, 0.1653], ["Si", 0.8333, 0.5, 0.1653], ["Si", 0.0, 0.8333, 0.1653], ["Si", 0.0, 0.3333, 0.1653], ["C", 1.0, 0.5, 0.1789], ["C", 0.1667, 0.8333, 0.1789], ["C", 0.0, 0.0, 0.1789], ["C", 0.1667, 0.3333, 0.1789], ["C", 0.3333, 0.6667, 0.1789], ["C", 0.3333, 0.1667, 0.1789], ["C", 0.5, 0.5, 0.1789], ["C", 0.6667, 0.8333, 0.1789], ["C", 0.5, 1.0, 0.1789], ["C", 0.6667, 0.3333, 0.1789], ["C", 0.8333, 0.6667, 0.1789], ["C", 0.8333, 0.1667, 0.1789], ["Si", 1.0, 0.5, 0.2204], ["Si", 0.1667, 0.8333, 0.2204], ["Si", 0.0, 0.0, 0.2204], ["Si", 0.1667, 0.3333, 0.2204], ["Si", 0.3333, 0.6667, 0.2204], ["Si", 0.3333, 0.1667, 0.2204], ["Si", 0.5, 0.5, 0.2204], ["Si", 0.6667, 0.8333, 0.2204], ["Si", 0.5, 1.0, 0.2204], ["Si", 0.6667, 0.3333, 0.2204], ["Si", 0.8333, 0.6667, 0.2204], ["Si", 0.8333, 0.1667, 0.2204], ["C", 0.1667, 0.6667, 0.2342], ["C", 0.3333, 0.0, 0.2342], ["C", 0.1667, 0.1667, 0.2342], ["C", 0.3333, 0.5, 0.2342], ["C", 0.5, 0.8333, 0.2342], ["C", 0.5, 0.3333, 0.2342], ["C", 0.6667, 0.6667, 0.2342], ["C", 0.8333, 0.0, 0.2342], ["C", 0.6667, 0.1667, 0.2342], ["C", 0.8333, 0.5, 0.2342], ["C", 0.0, 0.8333, 0.2342], ["C", 0.0, 0.3333, 0.2342], ["H", 0.1667, 0.6667, 0.2576], ["H", 0.3333, 0.0, 0.2576], ["H", 0.1667, 0.1667, 0.2576], ["H", 0.3333, 0.5, 0.2576], ["H", 0.5, 0.8333, 0.2576], ["H", 0.5, 0.3333, 0.2576], ["H", 0.6667, 0.6667, 0.2576], ["H", 0.8333, 0.0, 0.2576], ["H", 0.6667, 0.1667, 0.2576], ["H", 0.8333, 0.5, 0.2576], ["H", 0.0, 0.8333, 0.2576], ["H", 0.0, 0.3333, 0.2576], ["Si", 0.7965, 0.1836, 0.8623], ["N", 0.6253, 0.6025, 0.6924], ["N", 0.8398, 0.4911, 0.6865], ["Si", 0.3722, 0.8459, 0.7776], ["Si", 0.2236, 0.2561, 0.9427], ["Si", 0.3776, 0.6491, 0.8245], ["O", 0.6789, 0.8481, 0.9682], ["O", 0.3678, 0.4581, 0.7283], ["O", 0.7664, 0.2062, 0.7778], ["N", 0.5586, 0.3951, 0.7351], ["Ta", 0.3009, 0.1018, 0.8065], ["N", 0.3669, 0.7036, 0.8618], ["O", 0.4163, 0.2479, 0.7812], ["O", 0.5381, 0.6896, 0.8119], ["O", 0.4759, 0.9532, 0.962], ["N", 0.1471, 0.8582, 0.9599], ["O", 0.3555, 0.3277, 0.9192], ["Ta", 0.8627, 0.5629, 0.7842], ["O", 0.2578, 0.7436, 0.6883], ["N", 0.313, 0.8149, 0.9122], ["Si", 0.2037, 0.7195, 0.7218], ["Si", 0.3318, 0.2054, 0.8951], ["O", 0.008, 0.0189, 0.6361], ["Si", 0.2116, 0.3481, 0.8033], ["N", 0.7933, 0.7736, 0.924], ["O", 0.5318, 0.8511, 0.6782], ["Si", 0.9518, 0.8119, 0.9467], ["Si", 0.0389, 0.134, 0.8895], ["O", 0.0741, 0.5569, 0.7265], ["N", 0.8297, 0.5471, 0.7416], ["Si", 0.6845, 0.5725, 0.7284], ["N", 0.748, 0.0187, 0.7355], ["O", 0.9184, 0.4402, 0.8055], ["Si", 0.6731, 0.7, 0.7904], ["N", 0.5243, 0.0228, 0.6385], ["Si", 0.6452, 0.9651, 0.6529], ["O", 0.9647, 0.9517, 0.9658], ["O", 0.6791, 0.798, 0.8706], ["O", 0.9356, 0.1196, 0.6866], ["O", 0.7388, 0.3026, 0.8611], ["O", 0.1997, 0.1946, 0.8752], ["Si", 0.3895, 0.3452, 0.7519], ["Si", 0.952, 0.6424, 0.891], ["O", 0.3586, 0.5693, 0.6788], ["O", 0.0375, 0.7925, 0.9135], ["O", 0.9275, 0.1959, 0.883], ["O", 0.9347, 0.9293, 0.7319], ["Si", 0.79, 0.8886, 0.75], ["O", 0.1009, 0.9553, 0.8233], ["N", 0.7104, 0.5702, 0.8005], ["O", 0.3105, 0.952, 0.7835], ["N", 0.6155, 0.049, 0.872], ["O", 0.1507, 0.8368, 0.7261], ["Si", 0.6366, 0.7268, 0.9427], ["Si", 0.6531, 0.0754, 0.7573], ["O", 0.5154, 0.2003, 0.687], ["Si", 0.8281, 0.4957, 0.6519], ["O", 0.3185, 0.7309, 0.8042], ["O", 0.3209, 0.4092, 0.7765], ["N", 0.3219, 0.1759, 0.7316], ["Si", 0.6013, 0.1791, 0.6605], ["Si", 0.8975, 0.2804, 0.8008], ["O", 0.1273, 0.0373, 0.6874], ["O", 0.979, 0.5217, 0.6347], ["O", 0.1209, 0.0366, 0.7724], ["Si", 0.9021, 0.4709, 0.7171], ["O", 0.8563, 0.8455, 0.6784], ["Si", 0.5629, 0.1793, 0.8614], ["N", 0.669, 0.8177, 0.6383], ["Si", 0.437, 0.4972, 0.6965], ["Si", 0.0003, 0.9082, 0.7944], ["O", 0.5431, 0.5699, 0.9616], ["Si", 0.3726, 0.7195, 0.67], ["Si", 0.8222, 0.1416, 0.7067], ["O", 0.8472, 0.1769, 0.8298], ["O", 0.0846, 0.6457, 0.874], ["Ta", 0.5398, 0.8433, 0.8815], ["N", 0.0034, 0.4879, 0.9626], ["O", 0.5613, 0.1297, 0.7381], ["O", 0.707, 0.3588, 0.9626], ["O", 0.5484, 0.9391, 0.7778], ["N", 0.5327, 0.7767, 0.9221], ["N", 0.1784, 0.3599, 0.9631], ["N", 0.8265, 0.8817, 0.7885], ["Si", 0.2274, 0.6471, 0.8889], ["O", 0.048, 0.2916, 0.7912], ["O", 0.0009, 0.7581, 0.7852], ["Si", 0.7214, 0.712, 0.662], ["O", 0.2579, 0.4808, 0.8264], ["O", 0.2897, 0.178, 0.9642], ["O", 0.3278, 0.6977, 0.6352], ["O", 0.0753, 0.151, 0.9245], ["N", 0.7942, 0.6321, 0.6383], ["O", 0.4775, 0.4735, 0.6331], ["Si", 0.8571, 0.4982, 0.9497], ["Si", 0.338, 0.3278, 0.647], ["N", 0.1797, 0.509, 0.9109], ["N", 0.3088, 0.6586, 0.9635], ["O", 0.1932, 0.3287, 0.6351], ["O", 0.3362, 0.1842, 0.6337], ["O", 0.4884, 0.2444, 0.8831], ["N", 0.6873, 0.3281, 0.6377], ["O", 0.8695, 0.2994, 0.7197], ["O", 0.2298, 0.2274, 0.8201], ["O", 0.3644, 0.3375, 0.6808], ["O", 0.3262, 0.7608, 0.7465], ["Si", 0.8191, 0.8052, 0.887], ["O", 0.6983, 0.1131, 0.6799], ["Si", 0.9816, 0.0083, 0.6716], ["Si", 0.2149, 0.8916, 0.9253], ["Si", 0.4099, 0.8024, 0.9416], ["O", 0.8502, 0.6832, 0.8723], ["O", 0.8633, 0.5122, 0.9142], ["O", 0.4533, 0.1232, 0.8341], ["Ta", 0.1394, 0.0022, 0.7288], ["Si", 0.1632, 0.502, 0.9465], ["N", 0.6673, 0.7008, 0.751], ["Si", 0.4972, 0.2235, 0.7219], ["N", 0.861, 0.6492, 0.9651], ["O", 0.272, 0.0472, 0.911], ["O", 0.9504, 0.9649, 0.881], ["O", 0.7947, 0.1015, 0.6339]]}, "definitions": "The barrier for holes is the channel's valence edge less the insulator's, and that for electrons is the insulator's conduction edge less the channel's. By our own rule, the glass's valence edge passes over one filled level for every 20 anions, which in oxides usually puts it 0.2 to 0.7 eV under the highest, and with nitrogen can put it further. Its conduction edge passes over up to as many empty levels that are spread over fewer than ten atoms.", "run_times": ["r²SCAN and HSE06 on the channel's crystal (8 atoms): 8 s on 16 vCPUs (Intel Xeon).", "melt, quench and vibrations of the glass with PET-MAD, 6 runs (114 atoms): 1,003 to 2,229 s each on 4 vCPUs (AMD EPYC, Intel Xeon).", "r²SCAN relaxation of the glass in the DFT code, 6 runs (114 atoms): 125 to 352 s each on 16 vCPUs (AMD EPYC).", "levels of the glass in the DFT code, once with HSE06 and twice with dielectric-dependent PBE0, 6 runs (114 atoms): 180 to 346 s each on 16 vCPUs (AMD EPYC, Intel Xeon).", "melt and quench of the insulator on the channel with PET-MAD, 10 runs (290 atoms): 556 to 3,292 s each on 16 vCPUs (AMD EPYC, Intel Xeon).", "r²SCAN relaxation of the stack in the DFT code, 10 runs (386 atoms): 149 to 502 s each on 16 vCPUs (AMD EPYC, Intel Xeon)."]}